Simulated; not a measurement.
{"formula": "Sr2CrPaS6", "space_group": "P2_1/c", "property": "effective masses", "method": {"name": "r²SCAN without spin–orbit coupling or phonons, as the bare bands' conductivity masses, averaged over each edge's carriers at 300 K", "program": "The DFT code and BoltzTraP2 26.3.1"}, "notes": ["A carrier's mass is the harmonic mean over directions.", "The distance to the next band is the least at one k-point, among the states within 0.1 eV of the edge.", "The moments are held in their order, which a real crystal may have lost at 300 K. Another order, even of nearly the same energy, can halve or double a heavy mass.", "In reality an actinide's 5f bands are much changed by spin–orbit coupling and by correlation, which are left out, so the figures for any edge that is made of them are only a rough guide.", "Coordinates of k are in the reciprocal axes of the conventional cell.", "The remaining notes are on the crystal's structure and ground state.", "Few compounds of Pa have been made, so a missing competing phase is likelier than usual.", "r²SCAN can choose the wrong magnetic order, or give one to a crystal that really has none."], "caution": "Some of these results are doubtful; see the notes after them.", "values": {"electron_mass_mₑ": 8.7, "electron_masses_by_direction_mₑ": {"along b": 3.5, "at 7° from the normal to the bc plane": 27, "at 7° from c": 42}, "electron_density_of_states_mass_mₑ": 8.9, "effective_density_of_conduction_states_at_300_K_per_cm3": 6.6e+20, "conduction_bottom_at": "Γ", "distance_to_the_next_conduction_band_of_its_spin_eV": 0.02, "hole_mass_mₑ": 2.6, "hole_masses_by_direction_mₑ": {"at 5° from a": 2.0, "at 5° from the normal to the ab plane": 2.9, "along b": 3.0}, "hole_density_of_states_mass_mₑ": 3.8, "effective_density_of_valence_states_at_300_K_per_cm3": 1.8e+20, "valence_top_at": "zone-boundary point k = (0.5, 0.5, 0)", "distance_to_the_next_valence_band_of_its_spin_eV": 0.02}, "structure": {"cell": {"a": 6.774, "b": 7.073, "c": 11.797, "beta": 124.25}, "sites": [["Sr", "4e", 0.2254, 0.0706, 0.7468], ["Cr", "2a", 0, 0, 0], ["Pa", "2d", 0.5, 0, 0.5], ["S", "4e", 0.1431, 0.211, 0.4549], ["S", "4e", 0.2466, 0.692, 0.455], ["S", "4e", 0.327, 0.0162, 0.239]], "relaxed_in": "r²SCAN", "starting_structure": "a calculated one from the Alexandria database"}, "ground_state": {"method": "r²SCAN", "program": "dft", "energy_above_hull_meV_per_atom": 0, "magnetic_order": "antiferromagnetic"}, "notes_on_the_results": {"notes": ["HSE06 puts the valence top at zone-boundary point k = (0, 0.5, 0), so the holes' masses may differ from these.", "The remaining notes are on the crystal's structure and ground state.", "Without a U, the gap in r²SCAN of a compound with moments on an open d shell can be several times too narrow."], "on_the_method": {"known_error": "We have no test on magnets or on bands as narrow as its electrons', whose masses depend strongly on the functional, and whose real carriers often hop as small polarons."}}, "run_times": {"this_property": ["r²SCAN single point with band energies, 5 runs (20 atoms, 90 k-points, spin-polarised): from 55 s (bands at 61 k-points) to 2.4 min (bands at 320 k-points) on 16 vCPUs (Intel Xeon), summing to 8.1 min.", "BoltzTraP2, band interpolation and Boltzmann transport (20 atoms, 28 bands, 589 irreducible k-points): 13 s on 4 vCPUs (AMD EPYC).", "Together these used 2.2 vCPU-hours."]}}